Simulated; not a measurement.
{"formula": "Sr2Sc2O5", "space_group": "P4/mmm", "property": "elastic stiffness", "method": {"name": "r²SCAN, from the stresses under strains of about 1% with the atoms relaxed, at 0 K", "program": "dft", "known_error": "In our tests of r²SCAN on semiconductors and insulators without moments, the bulk modulus was typically 6% from the measured one (167 crystals), and the shear modulus 4%, mostly too high (57)."}, "notes": ["The constants are the independent ones, in Voigt's notation, with x along a and y in the plane of a and b.", "The first three moduli are a polycrystal's, as Hill's means of Reuss's and Voigt's bounds, and they give the sound speeds and the Debye temperature. The hydrostatic bulk modulus is a single crystal's, in the limit of zero pressure. The minimum conductivity is Cahill's estimate of what vibrations alone would carry in the same solid fully disordered, at high temperature, and isn't the crystal's.", "An elastically stable crystal can still have unstable vibrations.", "The remaining notes are on the crystal's structure and ground state.", "The gap in r²SCAN is typically 20 to 30% too narrow, by our tests."], "caution": "Some of these results are doubtful; see the notes after them.", "values": {"bulk_modulus_GPa": 123, "shear_modulus_GPa": 36.4, "young_modulus_GPa": 99.5, "poisson_ratio": 0.36, "elastically_stable": true, "elastic_constants_GPa": {"C11": 181, "C12": 171, "C13": 66.0, "C33": 169, "C44": 47.3, "C66": 107}, "density_g_per_cm3": 4.41, "hydrostatic_bulk_modulus_GPa": 119, "bulk_modulus_bounds_GPa": [119, 126], "shear_modulus_bounds_GPa": [17.5, 55.4], "universal_anisotropy_index": 11, "bulk_over_shear_modulus": 3.37, "young_moduli_along_x_y_z_GPa": [17.9, 17.9, 144], "linear_compressibilities_along_x_y_z_per_TPa": [2.03, 2.03, 4.33], "longitudinal_sound_speed_km_per_s": 6.23, "transverse_sound_speed_km_per_s": 2.87, "mean_sound_speed_km_per_s": 3.24, "debye_temperature_K": 396, "minimum_lattice_thermal_conductivity_W_per_m_K": 1.1}, "structure": {"cell": {"a": 4.071, "c": 7.832}, "sites": [["Sr", "1a", 0, 0, 0], ["Sr", "1b", 0, 0, 0.5], ["Sc", "2h", 0.5, 0.5, 0.2496], ["O", "1c", 0.5, 0.5, 0], ["O", "4i", 0, 0.5, 0.2913]], "relaxed_in": "r²SCAN", "starting_structure": "a calculated one from the Alexandria database"}, "ground_state": {"method": "r²SCAN", "program": "dft", "energy_above_hull_meV_per_atom": 89, "magnetic_order": "none"}, "notes_on_the_results": {"notes": ["The crystal is so anisotropic that its polycrystal's shear modulus, and what follows from that, is only a rough guide."]}, "run_times": {"this_property": ["r²SCAN relaxation in a fixed cell for the elastic constants, 2 runs (9 atoms, 150 k-points, 4 steps): 8 s each on 16 vCPUs (AMD EPYC).", "r²SCAN relaxation in a fixed cell for the elastic constants, 3 runs (9 atoms, 150 k-points): from 8 s (1 step) to 17 s (4 steps) on 4 vCPUs (AMD EPYC), summing to 42 s.", "Together these used 7.1 vCPU-minutes."]}}